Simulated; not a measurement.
{"formula": "GdRh4Cd", "space_group": "F-43m", "property": "orbital make-up of the electronic states", "method": {"name": "r²SCAN, with Löwdin's projections of the states", "program": "our DFT code", "known_error": "In our tests on 61 crystals, our DFT code and VASP agreed within 0.05 eV on a centre and 1 point on a share nine times in ten, but another choice of orbitals often changes a share by 10 to 60% of itself, and typically moves a centre by 0.1 eV, or by 0.3 for an early metal's d and 0.7 for a metal's p."}, "notes": ["Our DFT code projects the states on free atoms' orbitals, made orthogonal by Löwdin's method, and our own script averages over energy, so counts and shares are approximate.", "A shell's centre is the mean energy of the middle 80% of its filled states, over all its element's atoms, and its marks are the means around their 10% and 90% points. Its count includes its share of the bonds, so a formally empty shell has one too.", "In our tests against measurement (in arXiv:1505.05245 and arXiv:2007.11150), r²SCAN put the d states of Zn and Cd 1.6 to 3.2 eV too high.", "r²SCAN puts Gd's filled 4f states about 3 eV too high, and its empty ones too low.", "Energies are from the Fermi level, and states are counted down to −12 eV, or −17 for Gd 5d and Cd 4d. A shell may have gaps between its marks, so its centre is a mean and needn't be a level. Weight in a distant band can pull a mark far out, and the centre too.", "Densities of states are of both spins, and are converged to about 5%, except beside narrow peaks and in dips. Those at the Fermi level are averaged over about 0.1 eV, so beside a steep edge they take in its tail.", "The rest of the states lies in shells that aren't named, such as most elements' outer s, or in no orbital, as between the atoms. Most metals' empty p shells aren't projected on, so their neighbours' counts and shares take in part of that weight.", "The d shell of Gd is wide enough to take in part of the neighbours' states, so its weight in the filled states and at the Fermi level can be too high.", "These states are calculated without spin–orbit coupling, which would split Gd 4f.", "The remaining notes are on the crystal's structure and ground state.", "r²SCAN can choose the wrong magnetic order in a metal."], "structure": {"cell": {"a": 7.421}, "sites": [["Gd", "4a", 0, 0, 0], ["Rh", "16e", 0.6244, 0.6244, 0.6244], ["Cd", "4c", 0.25, 0.25, 0.25]], "relaxed_in": "r²SCAN", "starting_structure": "a calculated one from the Open Quantum Materials Database"}, "values": {"filled_shells": {"Gd 5d": {"electrons_per_atom": 2.3, "centre_eV": -2.49, "lower_mark_eV": -4.9, "upper_mark_eV": -0.7}, "Gd 4f": {"electrons_per_atom": 7.1, "centre_eV": -4.66, "lower_mark_eV": -4.7, "upper_mark_eV": -4.5}, "Rh 4d": {"electrons_per_atom": 8.3, "centre_eV": -2.39, "lower_mark_eV": -4.5, "upper_mark_eV": -0.5}, "Cd 4d": {"electrons_per_atom": 9.9, "centre_eV": -8.84, "lower_mark_eV": -8.9, "upper_mark_eV": -8.8}}, "states_at_the_fermi_level_per_eV_per_atom": 0.83, "mean_states_per_eV_per_atom_in_ranges_from_the_fermi_level": {"−1.5 to 0 eV": 1.4, "−0.3 to 0 eV": 1.1, "0 to 0.3 eV": 0.82, "0 to 1.5 eV": 0.57}, "shares_at_the_fermi_level_percent": {"Rh 4d": 81, "Gd 5d": 10, "the rest": 9}, "states_at_the_fermi_level_per_eV_per_atom_of_its_element": {"Gd 5d": 0.49, "Gd 4f": 0.02, "Rh 4d": 1.01, "Cd 4d": 0.006}}, "ground_state": {"method": "r²SCAN", "program": "our DFT code", "energy_above_hull_meV_per_atom": 1, "magnetic_order": "ferromagnetic"}, "notes_on_the_results": {"notes": ["Within 1.5 eV of the Fermi level the density of states, per eV and atom and averaged over about 0.1 eV, is highest (2.16) at −0.70 eV. It stays above half of that from −1.83 to −0.43 eV, which reaches beyond those 1.5 eV. Within 1.5 eV of the Fermi level it is lowest (0.39) at +1.00 eV."]}, "run_times": {"this_property": ["Our DFT code, r²SCAN single point with density of states (6 atoms, 8×8×8 k-mesh, 15×15×15 k-mesh for the density of states, spin-polarised): 89 s on 4 vCPUs (Intel Xeon).", "Our DFT code, r²SCAN single point with density of states (6 atoms, 13×13×13 k-mesh, 15×15×15 k-mesh for the density of states, spin-polarised): 91 s on 16 vCPUs (Intel Xeon).", "Together these used 30 vCPU-minutes."]}}